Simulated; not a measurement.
{"formula": "ZrTe3", "space_group": "Cmcm", "property": "orbital make-up of the electronic states", "method": {"name": "r²SCAN+rVV10, with Löwdin's projections of the states", "program": "our DFT code", "known_error": "In our tests on 61 crystals, our DFT code and VASP agreed within 0.05 eV on a centre and 1 point on a share nine times in ten, but another choice of orbitals often changes a share by 10 to 60% of itself, and typically moves a centre by 0.1 eV, or by 0.3 for an early metal's d and 0.7 for a metal's p."}, "notes": ["Our DFT code projects the states on free atoms' orbitals, made orthogonal by Löwdin's method, and our own script averages over energy, so counts and shares are approximate.", "A shell's centre is the mean energy of the middle 80% of its filled states, over all its element's atoms, and its marks are the means around their 10% and 90% points. Its count includes its share of the bonds, so a formally empty shell has one too.", "Energies are from the Fermi level, and states are counted down to −17 eV. A shell may have gaps between its marks, so its centre is a mean and needn't be a level. Weight in a distant band can pull a mark far out, and the centre too.", "Densities of states are of both spins, and are converged to about 5%, except beside narrow peaks and in dips. Those at the Fermi level are averaged over about 0.1 eV, so beside a steep edge they take in its tail.", "The rest of the states lies in shells that aren't named, such as most elements' outer s, or in no orbital, as between the atoms. Most metals' empty p shells aren't projected on, so their neighbours' counts and shares take in part of that weight.", "These states are calculated without spin–orbit coupling, which would split Te 5p."], "values": {"filled_shells": {"Zr 4d": {"electrons_per_atom": 3.0, "centre_eV": -2.38, "lower_mark_eV": null, "upper_mark_eV": -0.7}, "Te 5s": {"electrons_per_atom": 1.8, "centre_eV": -11.1, "lower_mark_eV": -12.7, "upper_mark_eV": -7.4}, "Te 5p": {"electrons_per_atom": 4.2, "centre_eV": -2.72, "lower_mark_eV": -5.2, "upper_mark_eV": -0.9}}, "states_at_the_fermi_level_per_eV_per_atom": 0.27, "mean_states_per_eV_per_atom_in_ranges_from_the_fermi_level": {"−1.5 to 0 eV": 0.69, "−0.3 to 0 eV": 0.31, "0 to 0.3 eV": 0.22, "0 to 1.5 eV": 0.24}, "shares_at_the_fermi_level_percent": {"Te 5p": 76, "Zr 4d": 17, "Te 5s": 4, "the rest": 3}, "states_at_the_fermi_level_per_eV_per_atom_of_its_element": {"Zr 4d": 0.19, "Te 5s": 0.013, "Te 5p": 0.28}}, "structure": {"cell": {"a": 5.906, "b": 20.543, "c": 3.951}, "sites": [["Zr", "4c", 0, 0.168, 0.25], ["Te", "4c", 0, 0.7236, 0.25], ["Te", "8g", 0.2385, 0.9144, 0.25]], "relaxed_in": "r²SCAN+rVV10", "starting_structure": "a calculated one from the Alexandria database"}, "ground_state": {"method": "r²SCAN+rVV10", "program": "our DFT code", "energy_above_hull_meV_per_atom": 5, "magnetic_order": "none"}, "notes_on_the_results": {"notes": ["Part of Zr 4d lies far down, among the s bands, which pull its lower mark down to −7.5 eV, so that isn't given as a value.", "Within 1.5 eV of the Fermi level the density of states, per eV and atom and averaged over about 0.1 eV, is highest (1.21) at −1.25 eV. Within 1.5 eV of the Fermi level it is lowest (0.18) at +0.30 eV.", "The remaining notes are on the crystal's structure and ground state.", "The crystal lies 5 meV per atom above another structure of this formula, a measured one (COD 1559502) in space group P2_1/m."]}, "run_times": {"this_property": ["Our DFT code, r²SCAN+rVV10 single point with density of states (8 atoms, 324 k-points, 2,448-point k-mesh for the density of states): 29 s on 16 vCPUs (AMD EPYC)."]}}